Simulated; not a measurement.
{"formula": "CsGdS2", "space_group": "R-3m", "property": "dielectric response", "method": {"name": "r²SCAN+rVV10 finite displacements for the vibrations and the Born charges, by forces and Berry phases, and HSE06 perturbation theory for the electronic permittivity, at 0 K, in its magnetic order and averaged over that order's domains", "program": "dft", "known_error": "In our tests of this method on magnetic insulators in which HSE06 gave a value, most of them with a U, the electronic permittivity was typically 5% from the measured one (12 crystals, whose mean errors reached 10%), and the static one typically 7% (15, many measured at room temperature, whose mean errors reached 21%)."}, "notes": ["The indices and the reflectance, at normal incidence, hold well below the gap and above the vibrations, and the polarisability is by Clausius and Mossotti's relation. A single permittivity is a mean over directions, and the single index and the reflectance follow from the mean electronic permittivity. The principal indices are listed lowest first, and the birefringence is their spread.", "Tensors have x along a and y in the plane of a and b, and a Born tensor is that of the atom at its site's listed position, with a row for each direction of the field.", "The listed frequencies are harmonic, at Γ and transverse, with each degenerate set given once. Stability away from Γ wasn't calculated.", "The remaining notes are on the crystal's structure and ground state.", "The gap in r²SCAN+rVV10 is typically 20 to 30% too narrow, by our tests.", "r²SCAN+rVV10 can choose the wrong magnetic order, or give one to a crystal that really has none."], "caution": "Some of these results are doubtful; see the notes after them.", "structure": {"cell": {"a": 4.106, "c": 24.085}, "sites": [["Cs", "3a", 0, 0, 0], ["Gd", "3b", 0, 0, 0.5], ["S", "6c", 0, 0, 0.2281]], "relaxed_in": "r²SCAN+rVV10", "starting_structure": "a measured one from the Crystallography Open Database"}, "values": {"static_permittivity": 11.7, "electronic_permittivity": 4.53, "ionic_permittivity": 7.15, "refractive_index": 2.13, "principal_refractive_indices": [2.041, 2.172, 2.172], "birefringence": 0.131, "reflectance_below_the_gap": 0.13, "electronic_polarisability_Å3_per_formula_unit": 15.1, "static_permittivity_tensor": [[13.2, 0, 0], [0, 13.2, 0], [0, 0, 8.58]], "electronic_permittivity_tensor": [[4.72, 0, 0], [0, 4.72, 0], [0, 0, 4.17]], "born_charges_e": [{"site": "Cs", "mean": 1.43, "tensor": [[1.09, 0, 0], [0, 1.09, 0], [0, 0, 2.12]]}, {"site": "Gd", "mean": 3.56, "tensor": [[4.32, 0, 0], [0, 4.32, 0], [0, 0, 2.04]]}, {"site": "S", "mean": -2.5, "tensor": [[-2.71, 0, 0], [0, -2.71, 0], [0, 0, -2.08]]}], "infrared_active_frequencies_cm-1": [59, 106, 171, 230], "permittivity_that_each_adds": [0.05, 0.76, 5.62, 0.71], "other_optical_frequencies_cm-1": [207, 271], "highest_polar_longitudinal_frequency_cm-1": 287}, "ground_state": {"method": "r²SCAN+rVV10", "program": "dft", "energy_above_hull_meV_per_atom": 0, "magnetic_order": "antiferromagnetic"}, "notes_on_the_results": {"notes": ["Those differ slightly, which adds to the error of any difference between the runs, and can by itself fail a check.", "Perturbation theory here doesn't take r²SCAN with spin, so the electronic permittivity is HSE06's, on the same structure. The field's k-mesh was a little too coarse. So HSE06's response is corrected by half of the change that PBEsol shows from that mesh to a converged one, since HSE06's electronic permittivity changed by about that share in our tests. Uncorrected, the mean electronic permittivity is 4.48.", "Of the 7.15 that the ions add to the mean permittivity, 5.62 comes from the vibration at 171 cm⁻¹ (kinetic energy 77% S and 22% Gd), 0.76 from that at 106 cm⁻¹ (62% Cs, 25% Gd and 12% S) and 0.71 from that at 230 cm⁻¹ (69% S and 31% Gd). The polar vibrations' mean frequency, weighted by what each adds and taken over inverse squares, is 161 cm⁻¹. That leaves out those under 106 cm⁻¹, which together add only 0.05.", "The lowest optical vibration's kinetic energy is 62% Cs and 33% Gd, and the highest one's 100% S.", "The structure's symmetry forbids piezoelectricity.", "For comparison, the crystal was relaxed again and calculated wholly in PBEsol, without dispersion forces. Its volume there is 2.4% smaller. Its gap on the k-mesh is then 2.01 eV. That gives a mean electronic permittivity of 5.41 and a static one of 13.4, with the lowest vibration at 57 cm⁻¹. That relaxation, and any run in PBEsol with phonons or Berry phases, count in this record's times, but not in its values."]}, "run_times": {"this_property": ["r²SCAN+rVV10 finite-difference Γ-point phonons with their ground state (8 atoms, 80 k-points, spin-polarised): 1.7 min on 16 vCPUs (AMD EPYC).", "r²SCAN+rVV10 single point with Berry-phase polarisation, 9 runs (8 atoms, 196 k-points, spin-polarised): 13 to 29 s each on 16 vCPUs (AMD EPYC), summing to 2.9 min.", "HSE06 single point (8 atoms, 25 k-points, spin-polarised): 25 s on 16 vCPUs (AMD EPYC).", "HSE06 DFPT permittivity and Born charges with their ground state (8 atoms, 25 k-points, spin-polarised): 12 min on 32 vCPUs (AMD EPYC).", "PBEsol single point, 3 runs (8 atoms, spin-polarised): from 11 s (48 k-points) to 21 s (200 k-points) on 4 vCPUs (AMD EPYC), summing to 51 s.", "PBEsol single point with band energies, 3 runs (8 atoms, 200 k-points, spin-polarised): from 10 s (bands at 32 k-points) to 16 s (bands at 88 k-points) on 16 vCPUs (AMD EPYC), summing to 37 s.", "PBEsol single point with band energies, 2 runs (8 atoms, 200 k-points, spin-polarised): 18 s (bands at 11 k-points) and 22 s (bands at 21 k-points) on 4 vCPUs (AMD EPYC).", "PBEsol DFPT permittivity and Born charges with their ground state (8 atoms, 25 k-points, spin-polarised): 26 s on 16 vCPUs (AMD EPYC).", "PBEsol DFPT permittivity and Born charges with their ground state (8 atoms, 80 k-points, further k-points of its own for the field's response, spin-polarised): 31 s on 16 vCPUs (AMD EPYC).", "PBEsol relaxation (8 atoms, 48 k-points, spin-polarised, 5 steps): 15 s on 4 vCPUs (AMD EPYC).", "PBEsol DFPT Γ-point phonons, permittivity and Born charges with their ground state (8 atoms, 80 k-points, further k-points of its own for the field's response, spin-polarised): 43 s on 16 vCPUs (AMD EPYC).", "Together these used 8.7 vCPU-hours."]}}